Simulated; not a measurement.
{"formula": "Sr2NiPd3Sn4", "space_group": "P-4m2", "property": "orbital make-up of the electronic states", "method": {"name": "r²SCAN, with Löwdin's projections of the states", "program": "our DFT code", "known_error": "In our tests on 61 crystals, our DFT code and VASP agreed within 0.05 eV on a centre and 1 point on a share nine times in ten, but another choice of orbitals often changes a share by 10 to 60% of itself, and typically moves a centre by 0.1 eV, or by 0.3 for an early metal's d and 0.7 for a metal's p."}, "notes": ["Our DFT code projects the states on free atoms' orbitals, made orthogonal by Löwdin's method, and our own script averages over energy, so counts and shares are approximate.", "A shell's centre is the mean energy of the middle 80% of its filled states, over all its element's atoms, and its marks are the means around their 10% and 90% points. Its count includes its share of the bonds, so a formally empty shell has one too.", "Energies are from the Fermi level, and states are counted down to −12 eV, or −17 for Sn 5s and Sn 5p. A shell may have gaps between its marks, so its centre is a mean and needn't be a level. Weight in a distant band can pull a mark far out, and the centre too.", "Densities of states are of both spins, and are converged to about 5%, except beside narrow peaks and in dips. Those at the Fermi level are averaged over about 0.1 eV, so beside a steep edge they take in its tail.", "The rest of the states lies in shells that aren't named, such as most elements' outer s, or in no orbital, as between the atoms. Most metals' empty p shells aren't projected on, so their neighbours' counts and shares take in part of that weight.", "The empty d shell of Sr is projected on for the shares, and not for the counts.", "The d shell of Sr is wide enough to take in part of the neighbours' states, so its weight at the Fermi level can be too high.", "These states are calculated without spin–orbit coupling, which would split Sn 5p."], "values": {"filled_shells": {"Ni 3d": {"electrons_per_atom": 9.0, "centre_eV": -1.52, "lower_mark_eV": -2.3, "upper_mark_eV": -0.7}, "Pd 4d": {"electrons_per_atom": 9.4, "centre_eV": -3.34, "lower_mark_eV": -4.5, "upper_mark_eV": -2.0}, "Sn 5s": {"electrons_per_atom": 1.5, "centre_eV": -7.52, "lower_mark_eV": -9.3, "upper_mark_eV": -2.3}, "Sn 5p": {"electrons_per_atom": 3.0, "centre_eV": -2.76, "lower_mark_eV": -5.4, "upper_mark_eV": -0.4}}, "states_at_the_fermi_level_per_eV_per_atom": 0.49, "mean_states_per_eV_per_atom_in_ranges_from_the_fermi_level": {"−1.5 to 0 eV": 0.7, "−0.3 to 0 eV": 0.54, "0 to 0.3 eV": 0.45, "0 to 1.5 eV": 0.41}, "shares_at_the_fermi_level_percent": {"Sn 5p": 42, "Sr 4d": 18, "Pd 4d": 15, "Ni 3d": 14, "Sn 5s": 4, "the rest": 7}, "states_at_the_fermi_level_per_eV_per_atom_of_its_element": {"Sr 4d": 0.44, "Ni 3d": 0.72, "Pd 4d": 0.24, "Sn 5s": 0.054, "Sn 5p": 0.52}}, "structure": {"cell": {"a": 4.581, "c": 10.838}, "sites": [["Sr", "2g", 0, 0.5, 0.2426], ["Ni", "1a", 0, 0, 0], ["Pd", "1b", 0.5, 0.5, 0], ["Pd", "2g", 0, 0.5, 0.6355], ["Sn", "1c", 0.5, 0.5, 0.5], ["Sn", "1d", 0, 0, 0.5], ["Sn", "2g", 0, 0.5, 0.8841]], "relaxed_in": "r²SCAN", "starting_structure": "a calculated one from the Alexandria database"}, "ground_state": {"method": "r²SCAN", "program": "our DFT code", "energy_above_hull_meV_per_atom": 18, "magnetic_order": "none"}, "notes_on_the_results": {"notes": ["Within 1.5 eV of the Fermi level the density of states, per eV and atom and averaged over about 0.1 eV, is highest (1.16) at −1.30 eV. It stays above half of that from −2.18 to −0.93 eV, which reaches beyond those 1.5 eV. Within 1.5 eV of the Fermi level it is lowest (0.32) at the upper end of that range."]}, "run_times": {"this_property": ["Our DFT code, r²SCAN single point with density of states, 2 runs (10 atoms, 256 k-points, 1,176-point k-mesh for the density of states): 40 to 41 s each on 16 vCPUs (AMD EPYC).", "Of these, the runs added for the analysis of the shells (methods run: r²SCAN) used 11 vCPU-minutes.", "Of these, the runs added for the analysis of the Fermi level (methods run: r²SCAN) used 11 vCPU-minutes.", "A calculation may also rest on runs that weren't added for it."]}}